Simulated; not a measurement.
{"formula": "Li2BiIO6", "space_group": "R-3", "property": "electric field gradients and quadrupole couplings", "method": {"name": "r²SCAN", "program": "dft", "known_error": "In our tests on 74 crystals, 83 quadrupole couplings of various elements lay typically 10% from the measured ones, and within 25% four times in five, though small ones can be far off."}, "notes": ["The gradients are for atoms at rest. Vzz is the tensor's principal value of largest size. A coupling is the size of eQVzz/h, for the isotope's tabulated quadrupole moment Q (Stone, IAEA, INDC(NDS)-0833, 2021, and for Bi arXiv:2503.19488). The gradients are calculated with harder PAW data than usual, which can change the gradients at elements other than Bi by about a tenth.", "Spin–orbit coupling is left out, which can move the gradients at and beside Bi and I. In our tests it moved some heavy elements' by next to nothing, and Bi's in Bi₂Se₃ by over half.", "The remaining notes are on the crystal's structure and ground state.", "With spin–orbit coupling a gap in r²SCAN is usually too narrow, so it needn't be nearer the real one than the gap without."], "values": {"sites": {"Li": {"Vzz_1e21_V_per_m2": 0.162, "asymmetry": 0.0, "isotope": "7Li", "quadrupole_coupling_size_MHz": 0.156, "highest_NQR_line_MHz": 0.078}, "Bi": {"Vzz_1e21_V_per_m2": -16.9, "asymmetry": 0.0, "Vzz_axis": "along c", "isotope": "209Bi", "quadrupole_coupling_size_MHz": 172, "highest_NQR_line_MHz": 28.7}, "I": {"Vzz_1e21_V_per_m2": 0.24, "asymmetry": 0.0, "isotope": "127I", "quadrupole_coupling_size_MHz": 3.94, "highest_NQR_line_MHz": 1.18}, "O": {"Vzz_1e21_V_per_m2": 15.0, "asymmetry": 0.17, "isotope": "17O", "quadrupole_coupling_size_MHz": 9.28, "highest_NQR_line_MHz": 2.77}}}, "structure": {"cell": {"a": 5.187, "c": 15.623}, "sites": [["Li", "6c", 0, 0, 0.1965], ["Bi", "3a", 0, 0, 0], ["I", "3b", 0, 0, 0.5], ["O", "18f", 0.0105, 0.3056, 0.5679]], "relaxed_in": "r²SCAN", "starting_structure": "a calculated one from the Alexandria database"}, "ground_state": {"method": "r²SCAN", "program": "dft", "energy_above_hull_meV_per_atom": 13, "magnetic_order": "none"}, "notes_on_the_results": {"notes": ["By Löwdin's projections, Bi's p orbital along the axis of Vzz holds 0.52 electrons, and the two across it 0.46 each on average. These counts move charge from anions to cations, so they compare only between sites with like neighbours, and to about 0.03 electron. In our tests an imbalance of under 0.2 electron followed the gradient poorly.", "The remaining notes are on the crystal's structure and ground state.", "Without spin–orbit coupling, a wide gap in r²SCAN of an oxide of Bi is typically within about 10% of the measured edge of absorption."]}, "run_times": {"this_property": ["r²SCAN single point with electric field gradients (10 atoms, 7×7×7 k-mesh, 800 eV cutoff): 18 s on 4 vCPUs (Intel Xeon).", "r²SCAN single point (10 atoms, 7×7×7 k-mesh): 15 s on 4 vCPUs (Intel Xeon).", "Together these used 2.2 vCPU-minutes."]}}